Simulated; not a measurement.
{"formula": "PtB", "space_group": "R-3m", "property": "surface energy and work function", "of": {"face": "(0 0 0 1)", "termination": "Pt, with B at 1.16 Å beneath it as cut"}, "method": {"name": "r²SCAN on a slab", "program": "dft", "known_error": "In our r²SCAN tests, work functions were 0.2 eV too low on average and up to 0.7 (37 faces of 16 crystals), and five elements' mean surface energies within 21% of measurement; compounds' are untested."}, "notes": ["The surface stress is rough: in our test on one face of a metal, it went from 0.8 to 1.9 N/m with the mesh and the thickness.", "The cut breaks 36.5 Pt–Pt (2.96 Å) bonds per nm², for the two new faces together.", "The slab is bare and stoichiometric. A learned potential (PET-OMat) chose its cut and starting positions, from which r²SCAN relaxed it. A reconstruction may have been missed, and no other thickness was tried.", "The values leave out spin–orbit coupling."], "caution": "Some of these results are doubtful; see the notes after them.", "structure": {"cell": {"a": 3.079, "c": 17.012}, "sites": [["Pt", "6c", 0, 0, 0.2363], ["B", "6c", 0, 0, 0.362]], "relaxed_in": "r²SCAN", "starting_structure": "a calculated one from the Open Quantum Materials Database", "slab": {"atoms": 12, "thickness_A": 17.0, "surface_cell": {"a": 3.08, "b": 3.08, "gamma": 120.0}}}, "values": {"surface_energy_J_per_m2": 2.24, "work_function_eV": 4.66, "tensile_surface_stress_averaged_over_directions_N_per_m": -5.0, "outer_atoms_move_out_from_slab_middle_A": {"Pt": -0.08}}, "ground_state": {"method": "r²SCAN", "program": "dft", "energy_above_hull_meV_per_atom": 13, "magnetic_order": "none"}, "notes_on_the_results": {"notes": ["The final run, on a finer mesh than the relaxation's, leaves forces of up to 0.09 eV/Å, so the moves are rough."]}, "run_times": {"this_property": ["The learned potential PET-OMat, first guess at the structure, which DFT may not use (4 atoms): 12 s on 4 vCPUs (Intel Xeon).", "The learned potential PET-OMat, screening and relaxations of candidate slabs, 3 runs (at most 112 atoms): from 23 s (1 face) to 1.7 min (12 faces) on 16 vCPUs, summing to 2.8 min.", "r²SCAN relaxation in a fixed cell (24 atoms, 84 k-points, cell with vacuum, 6 steps): 76 s on 4 vCPUs (Intel Xeon 6975P-C).", "r²SCAN single point (24 atoms, 180 k-points, cell with vacuum): 18 s on 16 vCPUs (AMD EPYC).", "r²SCAN single point, 3 runs (4 atoms): from 26 s (3,888 k-points) to 46 s (4,500 k-points) on 4 vCPUs (Intel Xeon), summing to 1.7 min.", "r²SCAN relaxation in a fixed cell, 2 runs (cell with vacuum): 7 s (12 atoms, 144 k-points, 4 steps) and 33 s (24 atoms, 84 k-points, 5 steps) on 16 vCPUs (AMD EPYC).", "r²SCAN single point (12 atoms, 324 k-points, cell with vacuum): 29 s on 4 vCPUs (Intel Xeon).", "r²SCAN single point (24 atoms, 180 k-points, cell with vacuum): 34 s on 16 vCPUs (AMD EPYC).", "Together these used 84 vCPU-minutes.", "These runs were for 3 cuts of its faces together."]}}